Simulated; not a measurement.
{"formula": "La5Ge5Si2", "space_group": "C2/m", "property": "relaxed structure and formation energy", "method": {"name": "r²SCAN", "program": "dft", "known_error": "On alloys and other crystals with few anions or none in our tests, it missed measured formation enthalpies by 0.05 eV per atom and volumes by 1.5% on average. Its competing phases and elements may have used any of our builds. Put on one zero, their energies agreed within 0.13 meV per atom in nine of ten, but about one magnetic run in fifty ended in another state."}, "notes": ["A learned potential took the relaxation's first steps, and DFT finished it. No distortion of lower symmetry was looked for, except any that an order of spins or orbitals brings, so the crystal may be unstable against one.", "The hull is built from a list of measured and predicted phases of these elements, in the same method. Most of those were relaxed by a learned potential and then loosely by DFT, which in a few left the potential's cell as it was.", "The states at the Fermi level are averaged over about 0.1 eV.", "A label such as La1 counts that element's sites, in the structure's order.", "The formation energy is relative to double hcp La, diamond Ge and diamond Si.", "Our list of phases has no other structure of this formula, so none was compared."], "structure": {"cell": {"a": 15.334, "b": 4.213, "c": 11.579, "beta": 126.53}, "sites": [["La", "2a", 0, 0, 0], ["La", "4i", 0.3138, 0, 0.4211], ["La", "4i", 0.3734, 0, 0.1788], ["Ge", "2c", 0, 0, 0.5], ["Ge", "4i", 0.059, 0, 0.3139], ["Ge", "4i", 0.3018, 0, 0.8657], ["Si", "4i", 0.3776, 0, 0.732]], "relaxed_in": "r²SCAN", "before_relaxation": {"source": "a calculated one from the Alexandria database", "space_group": "C2/m", "cell": {"a": 15.368, "b": 4.225, "c": 11.668, "beta": 127.4}, "sites": [["La", "2a", 0, 0, 0], ["La", "4i", 0.3132, 0, 0.4216], ["La", "4i", 0.3724, 0, 0.1756], ["Ge", "2c", 0, 0, 0.5], ["Ge", "4i", 0.0586, 0, 0.3152], ["Ge", "4i", 0.2993, 0, 0.8626], ["Si", "4i", 0.3788, 0, 0.7337]]}}, "values": {"formation_energy_eV_per_atom": -0.826, "energy_above_hull_meV_per_atom": 39, "cohesive_energy_eV_per_atom": 4.86, "band_gap_eV": 0.0, "states_at_fermi_level_per_eV_per_atom": 0.44, "unenhanced_sommerfeld_coefficient_mJ_per_K2_per_mol_of_atoms": 1.04, "density_g_per_cm3": 6.15, "volume_Å3_per_atom": 25.05, "magnetic_order": "none", "dimensions_of_bonding": 3, "is_polar": false, "nearest_neighbours_Å": {"Ge–Si": 2.43, "Ge–Ge": 2.79, "La–Ge": 3.1, "La–Si": 3.12}, "neighbours": {"La1": "6 Ge (2 at 3.18 and 4 at 3.24 Å) and 4 Si at 3.26 Å", "La2": "3 Si (1 at 3.12 and 2 at 3.16 Å), 7 Ge at 3.21 to 3.41 Å and 3 La (1 at 3.43 and 2 at 3.98 Å)", "La3": "7 Ge (5 at 3.10 to 3.21 and 2 at 3.67 Å), 1 Si at 3.31 Å and 1 La at 3.43 Å", "Ge1": "2 Ge at 2.79 Å (180° apart) and 8 La (4 at 3.21 and 4 at 3.67 Å)", "Ge2": "2 Si at 2.51 Å (114° apart), 1 Ge at 2.79 Å and 6 La at 3.11 to 3.32 Å", "Ge3": "1 Si at 2.43 Å and 7 La at 3.10 to 3.41 Å", "Si": "3 Ge (1 at 2.43 and 2 at 2.51 Å) and 6 La at 3.12 to 3.31 Å"}, "lowest_mixture_of_other_formulas": [{"formula": "La3Ge2Si2", "space_group": "C2/m", "share_of_atoms": 0.583, "formation_energy_eV_per_atom": -0.859, "structure_is_from": "Alexandria"}, {"formula": "La3Ge5", "space_group": "Fdd2", "share_of_atoms": 0.333, "formation_energy_eV_per_atom": -0.855, "structure_is_from": "the Materials Project"}, {"formula": "LaGe", "space_group": "Cmcm", "share_of_atoms": 0.083, "formation_energy_eV_per_atom": -0.942, "structure_is_from": "the Materials Project"}], "energy_above_that_mixture_meV_per_atom": 39}, "notes_on_the_results": {"notes": ["The relaxed crystal is itself among the listed phases, one from Alexandria.", "No lower state came from starting with parallel or opposed spins."]}, "run_times": {"relaxation_and_ground_state": ["The learned potential PET-MAD, first guess at the structure, which DFT may not use (12 atoms): 10 s on 4 vCPUs (AMD EPYC).", "r²SCAN single point, 3 runs (12 atoms): from 14 s (120 k-points, light settings) to 23 s (36 k-points, spin-polarised) on 4 vCPUs (AMD EPYC), summing to 51 s.", "r²SCAN single point, 9 runs: from 9 s (12 atoms, 120 k-points, spin-polarised, light settings) to 23 s (24 atoms, 72 k-points, spin-polarised, light settings) on 16 vCPUs (AMD EPYC), summing to 2.2 min.", "r²SCAN relaxation (12 atoms, 135 k-points, 7 steps): 20 s on 16 vCPUs (AMD EPYC).", "r²SCAN single point with band energies (12 atoms, 180 k-points, bands at 225 k-points): 29 s on 16 vCPUs (AMD EPYC).", "Together these used 52 vCPU-minutes."]}}